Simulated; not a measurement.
{"material": "amorphous SiO₂/largely crystalline HfO₂ with an oxide layer of 50% Ca and 50% La", "family": "dipole layers between amorphous silica and largely crystalline hafnia", "design": {"dopant": "Ca", "codopant": "La", "share": 50}, "added_cations_1e14_per_cm2": {"Ca": 3.63, "La": 3.63}, "method": "Learned potentials made this structure. NEP89 quenched the two films, and PET-MAD relaxed them, and then, with every mass set to 25 u, melted the middle of the stack at 5000 K, held it at 3200 K for 4.5 ps, cooled it to 1400 K in 9 ps and then to 100 K, and relaxed it. r²SCAN at 500 eV (PAW, Γ point, dipole correction) then relaxed it for up to 12 steps, towards 0.12 eV/Å. Atoms tagged 0 stayed where the potentials put them, and those tagged 2 moved as one body. The undoped stacks' and crystalline oxides' values were calculated beforehand in the DFT code, with the same PAW files. A threshold shift is the vacuum step of a blank, which is the same stack with a layer of HfO₂, less this stack's.", "check_against_measurements": "This method missed its check: for six elements, differences between mean shifts were 0.32 V off, where 0.25 was allowed and predicting no change gives 0.44. That supports a large change's direction, and not its size. The other quantities are unchecked. No measured shift was compared for Ca.", "limits": "There is no silicon channel, gate metal or fixed charge, and the layer was put at the interface by hand. The potentials have no explicit long-range electrostatics. PET-MAD's energies favour large dipoles more than r²SCAN's do, so it probably exaggerates differences between layers. The slab's free faces can set its gap. The melt's height is fixed by an assumed volume for each oxide, which the added thickness mostly repeats.", "note": "This is one small glass. Its step scatters from glass to glass by 0.6 to 1.2 V, depending on the layer, so only the mean of many is a prediction. A state's shares are as the DFT code divides it among the atoms, and another division would give other shares.", "zero_of_the_shifts": "The blank only adds HfO₂ to HfO₂, which should shift nothing, yet its vacuum step lies 0.26 ± 0.05 V from that of the stack with no layer, for an unknown cause. So the zero of these shifts is unsure by about that much, and those from the blank were mostly more negative than the measured ones.", "threshold_shift_of_all_cells_V": {"mean": -0.722, "standard_error": 0.076, "cells": 127, "mean_from_the_stack_with_no_layer": -0.454}, "r2SCAN": {"vacuum_step_hafnia_less_silica_eV": -0.519, "slab_gap_eV": 3.809, "highest_filled_state_shares": {"Si": 0.0, "O": 0.95, "Hf": 0.03, "La": 0.01, "Ca": 0.01}, "lowest_empty_state_shares": {"Si": 0.02, "O": 0.57, "Hf": 0.12, "La": 0.18, "Ca": 0.1}, "threshold_shift_V": -1.097, "largest_force_left_eV_per_angstrom": 0.249, "dopants": {"Ca": {"effective_coordination_number": 5.06, "oxygen_bond_angstrom": 2.346, "share_of_its_oxygens_on_Si": 0.68, "share_of_its_oxygens_on_Hf": 0.32}, "La": {"effective_coordination_number": 5.82, "oxygen_bond_angstrom": 2.438, "share_of_its_oxygens_on_Si": 0.26, "share_of_its_oxygens_on_Hf": 0.63}}, "Si_O_Si_bridges": 43, "oxygens_on_one_Si": 10, "O_O_bonds": 0}, "structure_from_the_learned_potentials": {"cell_angstrom": [10.5, 10.5, 29.0], "elements": "Si O Si O O O O O O Si O O O O Si Si O Si O Si O O O O Si O Si Si O O Si O O Si Si Si O O O Si O Si O O O Si Si Si Si O O O O O O O O O O O Si Si O O Si O O Si O O O O Hf O O O O O O O O O O O Hf Hf Hf O Hf O O O O O Hf Hf O O Hf O Hf O O O Hf O O O O Hf Hf O O Hf O O O O Hf Hf O O Hf Hf O O Hf O O Hf O O O Hf Hf O O O Hf O Hf O Hf O La O Ca O Ca O La O O La O O Ca O O Ca O La", "tags": "111010101100101011100001100001100000100110101101111001101110001000011100111121222112111212221112212122221211222122212111211211122111122112212222111111111111111111", "positions_angstrom": [[3.406, 7.677, 16.085], [0.238, 0.814, 10.382], [2.449, 8.453, 11.555], [9.895, 1.526, 6.158], [6.018, 3.604, 12.369], [2.95, 8.216, 5.436], [6.533, 9.593, 12.376], [3.954, 6.67, 8.861], [8.628, 3.229, 12.684], [0.534, 0.426, 11.946], [7.539, 0.433, 5.39], [5.524, 9.154, 5.361], [1.347, 7.209, 11.668], [8.316, 4.594, 7.802], [6.829, 9.102, 10.893], [4.426, 3.384, 8.684], [3.39, 3.446, 12.433], [7.208, 4.597, 8.962], [1.784, 2.806, 10.45], [0.412, 2.685, 6.701], [1.203, 8.597, 7.348], [1.874, 0.763, 8.326], [1.94, 2.366, 6.285], [7.217, 6.114, 9.544], [8.1, 6.46, 10.858], [10.326, 4.081, 6.136], [7.068, 9.426, 5.832], [8.041, 10.284, 8.431], [0.317, 2.795, 8.33], [5.573, 8.534, 10.013], [1.817, 3.131, 12.058], [9.375, 7.399, 7.382], [2.1, 6.208, 6.931], [9.219, 7.242, 5.764], [4.06, 9.236, 6.091], [2.875, 1.327, 7.136], [1.194, 1.743, 12.737], [3.12, 4.274, 8.356], [8.546, 5.795, 5.439], [7.52, 4.045, 11.908], [4.183, 8.462, 19.95], [1.636, 7.568, 6.158], [8.036, 8.031, 11.02], [5.764, 4.244, 8.331], [7.592, 3.704, 10.278], [4.751, 2.73, 11.83], [8.265, 1.59, 6.267], [4.25, 8.249, 9.125], [0.476, 6.728, 10.378], [4.613, 2.889, 10.214], [7.534, 10.284, 9.969], [0.289, 7.352, 5.231], [3.415, 0.221, 6.092], [9.639, 5.942, 10.733], [2.984, 8.743, 10.043], [9.588, 9.929, 8.095], [7.536, 5.664, 12.146], [4.97, 1.274, 12.402], [9.703, 0.0, 12.691], [7.849, 1.303, 7.846], [10.303, 8.498, 8.145], [2.657, 5.803, 8.405], [1.44, 5.853, 9.456], [7.112, 9.356, 7.464], [8.732, 4.411, 6.258], [4.313, 8.902, 7.642], [8.168, 8.371, 5.23], [1.061, 1.79, 9.37], [1.739, 9.823, 12.071], [0.063, 8.117, 9.673], [4.19, 2.051, 7.782], [7.878, 3.098, 5.765], [4.311, 9.84, 18.525], [7.745, 3.187, 20.013], [5.968, 0.63, 18.18], [2.117, 5.962, 18.018], [0.751, 4.222, 23.769], [4.273, 3.11, 19.649], [4.252, 4.223, 23.769], [0.752, 9.472, 23.77], [9.504, 1.813, 21.76], [6.374, 3.31, 17.843], [0.701, 3.186, 19.879], [7.752, 9.47, 23.769], [7.712, 9.736, 18.489], [0.716, 4.479, 18.297], [6.0, 7.204, 19.669], [4.254, 9.471, 23.769], [2.432, 7.258, 19.55], [6.003, 9.788, 21.95], [6.001, 1.815, 21.76], [9.504, 9.788, 21.949], [0.795, 8.451, 19.291], [4.26, 0.647, 20.129], [0.033, 6.902, 16.388], [2.502, 8.321, 23.34], [4.249, 7.031, 23.707], [3.146, 8.279, 17.629], [9.503, 3.071, 23.342], [9.066, 7.328, 15.227], [4.253, 5.656, 22.239], [7.755, 4.222, 23.77], [7.755, 7.03, 23.71], [4.254, 1.781, 23.716], [9.548, 7.341, 19.625], [2.502, 4.54, 21.951], [8.449, 1.548, 14.765], [0.371, 4.848, 16.117], [9.503, 4.535, 21.947], [6.003, 3.071, 23.343], [9.503, 8.32, 23.341], [7.741, 0.648, 20.11], [0.753, 7.029, 23.714], [4.254, 0.409, 22.244], [2.497, 7.067, 21.756], [4.3, 5.941, 19.924], [0.753, 1.78, 23.715], [2.296, 3.25, 17.904], [7.846, 4.576, 18.559], [0.741, 10.358, 17.765], [2.504, 1.818, 21.761], [9.275, 0.573, 18.101], [9.491, 1.966, 19.659], [2.503, 3.073, 23.344], [0.721, 0.692, 19.915], [8.986, 8.278, 17.875], [2.491, 2.035, 19.578], [6.004, 4.539, 21.951], [6.004, 7.064, 21.758], [5.985, 2.07, 19.664], [7.779, 5.891, 20.127], [0.723, 5.94, 20.108], [9.568, 5.899, 18.099], [7.754, 0.406, 22.242], [0.752, 5.658, 22.24], [0.585, 8.885, 16.484], [5.961, 8.572, 18.109], [7.753, 1.78, 23.712], [0.754, 0.408, 22.243], [7.73, 8.418, 20.035], [7.755, 5.655, 22.24], [9.506, 7.064, 21.758], [6.003, 8.321, 23.339], [2.504, 9.792, 21.952], [4.224, 4.677, 17.817], [7.463, 9.79, 16.263], [2.504, 6.007, 13.464], [4.417, 6.368, 16.062], [4.526, 9.817, 13.384], [4.381, 8.828, 15.418], [6.666, 7.613, 16.055], [2.652, 0.513, 18.108], [2.021, 7.148, 15.342], [10.278, 2.968, 14.719], [3.553, 7.962, 12.581], [6.458, 6.022, 17.954], [7.62, 1.161, 12.628], [9.375, 3.292, 17.983], [1.074, 4.301, 12.85], [7.33, 1.618, 16.585], [0.452, 0.996, 16.09], [9.492, 9.87, 15.016]]}, "structure_after_r2SCAN": {"cell_angstrom": [10.5, 10.5, 29.0], "elements": "Si O Si O O O O O O Si O O O O Si Si O Si O Si O O O O Si O Si Si O O Si O O Si Si Si O O O Si O Si O O O Si Si Si Si O O O O O O O O O O O Si Si O O Si O O Si O O O O Hf O O O O O O O O O O O Hf Hf Hf O Hf O O O O O Hf Hf O O Hf O Hf O O O Hf O O O O Hf Hf O O Hf O O O O Hf Hf O O Hf Hf O O Hf O O Hf O O O Hf Hf O O O Hf O Hf O Hf O La O Ca O Ca O La O O La O O Ca O O Ca O La", "tags": "111010101100101011100001100001100000100110101101111001101110001000011100111121222112111212221112212122221211222122212111211211122111122112212222111111111111111111", "positions_angstrom": [[2.333, 7.597, 15.644], [0.148, 0.824, 10.308], [2.469, 8.509, 11.576], [9.895, 1.526, 6.158], [5.918, 3.571, 12.36], [2.95, 8.216, 5.436], [6.459, 9.559, 12.334], [3.954, 6.67, 8.861], [8.516, 3.146, 12.543], [0.414, 0.412, 11.871], [7.539, 0.433, 5.39], [5.524, 9.154, 5.361], [1.43, 7.2, 11.61], [8.316, 4.594, 7.802], [6.795, 9.045, 10.871], [4.426, 3.384, 8.684], [3.283, 3.397, 12.462], [7.2, 4.61, 8.943], [1.842, 2.715, 10.4], [0.412, 2.685, 6.701], [1.203, 8.597, 7.348], [1.874, 0.763, 8.326], [1.94, 2.366, 6.285], [7.256, 6.128, 9.507], [8.11, 6.445, 10.846], [10.326, 4.081, 6.136], [7.068, 9.426, 5.832], [8.041, 10.284, 8.431], [0.317, 2.795, 8.33], [5.595, 8.462, 9.962], [1.719, 3.094, 11.986], [9.375, 7.399, 7.382], [2.1, 6.208, 6.931], [9.219, 7.242, 5.764], [4.06, 9.236, 6.091], [2.875, 1.327, 7.136], [1.081, 1.72, 12.663], [3.12, 4.274, 8.356], [8.546, 5.795, 5.439], [7.407, 4.024, 11.857], [3.106, 8.131, 19.32], [1.636, 7.568, 6.158], [8.025, 8.013, 11.072], [5.764, 4.244, 8.331], [7.498, 3.671, 10.239], [4.632, 2.706, 11.829], [8.265, 1.59, 6.267], [4.234, 8.248, 9.121], [0.493, 6.727, 10.376], [4.585, 2.905, 10.216], [7.503, 10.256, 9.963], [0.289, 7.352, 5.231], [3.415, 0.221, 6.092], [9.65, 5.958, 10.762], [3.01, 8.777, 10.054], [9.588, 9.929, 8.095], [7.45, 5.626, 12.065], [4.839, 1.227, 12.35], [9.52, 0.086, 12.541], [7.849, 1.303, 7.846], [10.303, 8.498, 8.145], [2.657, 5.803, 8.405], [1.416, 5.841, 9.424], [7.112, 9.356, 7.464], [8.732, 4.411, 6.258], [4.313, 8.902, 7.642], [8.168, 8.371, 5.23], [1.044, 1.765, 9.346], [1.582, 9.796, 11.987], [0.045, 8.108, 9.67], [4.19, 2.051, 7.782], [7.878, 3.098, 5.765], [3.229, 9.499, 17.81], [6.664, 2.836, 19.416], [4.924, 0.3, 17.53], [1.091, 5.594, 17.479], [-0.356, 3.854, 23.161], [3.185, 2.782, 19.028], [3.146, 3.855, 23.161], [-0.355, 9.104, 23.162], [8.397, 1.445, 21.152], [5.296, 2.969, 17.243], [-0.392, 2.797, 19.294], [6.646, 9.103, 23.161], [6.555, 9.409, 17.957], [-0.346, 4.159, 17.781], [4.865, 6.88, 19.09], [3.147, 9.103, 23.161], [1.331, 6.918, 18.996], [4.896, 9.42, 21.342], [4.894, 1.447, 21.152], [8.397, 9.42, 21.341], [-0.397, 8.073, 18.758], [3.217, 0.306, 19.488], [-0.926, 6.478, 15.719], [1.395, 7.953, 22.732], [3.142, 6.663, 23.099], [1.87, 7.951, 17.196], [8.397, 2.704, 22.734], [8.082, 6.917, 14.608], [3.146, 5.288, 21.631], [6.648, 3.854, 23.162], [6.648, 6.662, 23.102], [3.147, 1.413, 23.108], [8.373, 6.972, 19.015], [1.396, 4.172, 21.343], [7.715, 1.272, 14.327], [-0.521, 4.473, 15.626], [8.397, 4.168, 21.339], [4.896, 2.703, 22.735], [8.397, 7.952, 22.733], [6.63, 0.314, 19.516], [-0.354, 6.662, 23.106], [3.148, 0.041, 21.636], [1.39, 6.699, 21.148], [3.187, 5.596, 19.341], [-0.353, 1.413, 23.107], [1.206, 2.897, 17.31], [6.763, 4.213, 17.973], [-0.315, 9.894, 17.33], [1.398, 1.451, 21.153], [8.182, 0.152, 17.518], [8.41, 1.596, 19.067], [1.396, 2.705, 22.736], [-0.39, 0.309, 19.357], [7.628, 7.852, 17.264], [1.426, 1.676, 18.983], [4.897, 4.171, 21.343], [4.897, 6.696, 21.15], [4.885, 1.709, 19.051], [6.702, 5.545, 19.515], [-0.404, 5.56, 19.502], [8.495, 5.544, 17.448], [6.647, 0.038, 21.634], [-0.354, 5.29, 21.632], [-0.634, 8.438, 16.056], [4.886, 8.219, 17.531], [6.646, 1.412, 23.104], [-0.352, 0.04, 21.635], [6.611, 8.109, 19.506], [6.648, 5.287, 21.632], [8.399, 6.696, 21.15], [4.896, 7.953, 22.732], [1.397, 9.424, 21.344], [3.149, 4.348, 17.253], [6.272, 9.488, 15.453], [2.339, 5.872, 13.316], [3.389, 6.322, 15.401], [4.538, 9.874, 13.68], [3.199, 8.986, 15.434], [5.832, 7.189, 15.589], [1.552, 0.163, 17.58], [1.043, 7.03, 14.779], [9.78, 2.455, 14.475], [3.579, 8.095, 12.628], [5.327, 5.643, 17.4], [7.35, 1.185, 12.165], [8.288, 2.909, 17.371], [0.936, 4.328, 12.56], [6.532, 1.37, 16.073], [-0.442, 0.494, 15.664], [8.51, 9.51, 14.434]]}, "run_times": ["melt and quench of 2 cells with the learned potential PET-MAD, 64 runs (162 atoms): 2,109 to 5,651 s each on 4 vCPUs (AMD EPYC, Intel Xeon).", "r²SCAN relaxation, 128 runs (162 atoms): 99 to 1,797 s each on 16 vCPUs (AMD EPYC, Intel Xeon).", "HSE06 single point, 4 runs (162 atoms): 420 to 709 s each on 16 vCPUs (AMD EPYC)."]}